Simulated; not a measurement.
{"formula": "C16H10O2S", "space_group": "P-1", "property": "refractive index and optical absorption", "method": {"name": "r²SCAN+rVV10 by independent particles, moved to HSE06's gap, without excitons, local fields, phonons or spin–orbit coupling", "program": "dft", "known_error": "In our tests on three crystals of molecules or rare-gas atoms the refractive index was 6 to 9% too high, partly because their relaxed cells are denser than the measured ones."}, "notes": ["Local fields, which are strong in a molecule or a molecular ion, would lower the index most along its bonds, and can halve the birefringence, though they hardly changed a carbonate's.", "The onsets rest on HSE06's gap, which is too narrow in such crystals, and leave out excitons, which lower a real edge and so take back much of that error, or reverse it. In our two tests, that gap lay 0.3 and 0.4 eV above the measured edge of absorption.", "Coordinates of k are in the reciprocal axes of the conventional cell."], "caution": "The crystal's structure or ground state is in some doubt; see the notes after the results.", "structure": {"cell": {"a": 7.609, "b": 8.244, "c": 9.839, "alpha": 74.84, "beta": 91.44, "gamma": 86.02}, "sites": [["C", "2i", 0.0124, 0.3021, 0.1271], ["C", "2i", 0.0782, 0.2292, 0.9109], ["C", "2i", 0.1003, 0.7477, 0.1301], ["C", "2i", 0.1341, 0.2539, 0.0391], ["C", "2i", 0.1539, 0.3151, 0.5319], ["C", "2i", 0.1657, 0.6738, 0.9153], ["C", "2i", 0.1811, 0.16, 0.5027], ["C", "2i", 0.2229, 0.6976, 0.044], ["C", "2i", 0.2575, 0.4446, 0.4702], ["C", "2i", 0.3119, 0.1332, 0.4123], ["C", "2i", 0.3316, 0.9697, 0.3785], ["C", "2i", 0.3881, 0.4198, 0.3796], ["C", "2i", 0.4161, 0.9187, 0.7746], ["C", "2i", 0.4185, 0.2641, 0.35], ["C", "2i", 0.4423, 0.7675, 0.7429], ["C", "2i", 0.4777, 0.9437, 0.2792], ["H", "2i", 0.0544, 0.3241, 0.2263], ["H", "2i", 0.0525, 0.3353, 0.6022], ["H", "2i", 0.1015, 0.0576, 0.549], ["H", "2i", 0.1464, 0.767, 0.2295], ["H", "2i", 0.1755, 0.1952, 0.8423], ["H", "2i", 0.2735, 0.2378, 0.0696], ["H", "2i", 0.2384, 0.5671, 0.4913], ["H", "2i", 0.3134, 0.9397, 0.8436], ["H", "2i", 0.3616, 0.6782, 0.0764], ["H", "2i", 0.464, 0.525, 0.3327], ["O", "2i", 0.2359, 0.8572, 0.4246], ["O", "2i", 0.4982, 0.8075, 0.2504], ["S", "2i", 0.3162, 0.598, 0.8077]], "relaxed_in": "r²SCAN+rVV10", "starting_structure": "a measured one from the Crystallography Open Database"}, "values": {"refractive_index_at_long_wavelengths": 1.98, "electronic_permittivity": 3.91, "refractive_index_at_589_nm": 2.21, "refractive_index_at_589_nm_by_polarisation": {"at 44° from c": 1.74, "at 42° from a": 2.21, "at 15° from b": 2.58}, "birefringence_at_long_wavelengths": 0.488, "birefringence_at_589_nm": 0.84, "abbe_number": null, "onset_of_direct_absorption_at_1_per_μm_eV": 2.42, "onset_above_band_gap_eV": 0.09, "onset_of_direct_absorption_at_10_per_μm_eV": 2.52, "direct_absorption_at_589_nm_per_μm": 0, "efficiency_of_an_ideal_solar_cell_0.5_μm_thick_by_direct_absorption_percent": 11.2}, "ground_state": {"method": "r²SCAN+rVV10", "program": "dft", "energy_above_hull_meV_per_atom": 233, "magnetic_order": "none"}, "notes_on_the_results": {"notes": ["Every transition is moved up by 0.68 eV, which makes the least direct gap 2.35 eV, as in HSE06. That is also its band gap, to within 0.02 eV.", "The transition across r²SCAN+rVV10's least direct gap, at the zone-boundary point k = (0, 0, 0.5), is forbidden or nearly so: its Kane energy 2|p|²/m is under 0.01 eV. The first transition at that point whose mean Kane energy is 1 eV or more lies 2.59 eV higher.", "Some polarisation reaches 1 per μm at 2.38 eV, and at 2.53 eV all of them do, a spread of 0.15 eV. The first polarisation lies at 29° from b and the last at 41° from a, 88° apart.", "Up to 9 eV, the mean ε₂, smoothed by 0.1 eV, has 6 peaks, of which the lowest in energy and the most prominent are 4.0 at 2.6 eV, 2.6 at 3.6 eV, 2.2 at 4.2 eV and 4.7 at 5.6 eV.", "The mean index rises by 1.1121 from 656 to 486 nm, for an Abbe number of 1.1, which doesn't count, since the crystal absorbs at or near those wavelengths.", "Sunlight (AM1.5G) offers 8.4 mA/cm² above the band gap of 2.34 eV, of which a film 500 nm thick on a mirror, with no reflection at its front, absorbs 6.0. With only the radiative loss of a perfect absorber with that gap, a film's efficiency would be 11.2%.", "The remaining notes are on the crystal's structure and ground state.", "Its volume ends 7% smaller than in the measured structure from which it began. The calculation leaves out thermal and zero-point expansion.", "In our tests on crystals of molecules, so narrow a gap in r²SCAN+rVV10 was typically 25 to 40% narrower than HSE06's, which may itself be too narrow."]}, "run_times": {"this_property": ["HSE06 single point with band energies (58 atoms, 18 k-points, bands at 7 k-points): 38 s on 32 vCPUs (Intel Xeon).", "r²SCAN+rVV10 single point with independent-particle optics (58 atoms, 36 k-points, 234 bands, k·p interpolation between the k-points): 47 s on 16 vCPUs (AMD EPYC).", "r²SCAN+rVV10 single point with independent-particle optics (58 atoms, 36 k-points, 1 k-point for the optics, 76 empty bands): 42 s on 16 vCPUs (AMD EPYC).", "Together these used 44 vCPU-minutes."]}}